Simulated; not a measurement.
{"title": "Later ligand exchange, on hydroxylated bixbyite In₂O₃(111), with 3.4 bridging OH per nm²: first InMe₃ binds at O–H and loses Me as CH₄; and in this step the grafted group loses Me as CH₄ to another O–H", "sort": "later ligand exchange", "process": "Steps of this sort occur in a precursor's half-cycle of atomic layer deposition. These molecules and this surface are one of many combinations that were calculated for comparison, and need not be a working process.", "equation": "O–H* + O–InMe₂* → (O)₂InMe* + CH₄", "notation": "A star marks what is bound to the surface. The atoms before a grafted atom count the surface's hydrogens that its ligands have taken, and it may be bonded to more. Me is methyl.", "surface": "hydroxylated bixbyite In₂O₃(111), with 3.4 bridging OH per nm², carrying the product of O–H* + InMe₃ → O–InMe₂* + CH₄. Its In atom is bonded to one O and one OH of the face's own", "molecules": ["InMe₃, trimethylindium (TMIn)", "CH₄, methane"], "series": [{"series": "on several surfaces: first InMe₃ binds at X–H and loses Me as CH₄; and in this step the grafted group loses Me as CH₄ to another X–H", "what_changes": "the surface", "here": "hydroxylated bixbyite In₂O₃(111), with 3.4 bridging OH per nm²"}, {"series": "on hydroxylated bixbyite In₂O₃(111), with 3.4 bridging OH per nm²: first InL₃ binds at O–H and loses L as HL; and in this step the grafted group loses L as HL to another O–H", "what_changes": "the ligand L", "here": "Me"}, {"series": "on hydroxylated bixbyite In₂O₃(111), with 3.4 bridging OH per nm²: first a precursor of In binds at O–H and loses Me as CH₄; and in this step the grafted group loses Me as CH₄ to another O–H", "what_changes": "the rest of the precursor", "here": "InMe₃"}, {"series": "on hydroxylated bixbyite In₂O₃(111), with 3.4 bridging OH per nm²: InMe₃ loses one Me after another, the first as it arrives from the gas", "what_changes": "the number of ligands already lost", "here": 1}], "method": {"slab": "The slab was cut from the bulk crystal, with 3 trilayers, of which the lowest is held. Water was split on it, at places that were sought with the learned potential PET-MAD and ranked in r²SCAN+rVV10. Its back has the same ending, which is held too. The cell has r²SCAN+rVV10's own lattice constants. For this record DFT relaxed all but the 49 held atoms of the slab's 146 (In₄₉C₂H₁₇O₇₈), in a periodic cell of 14.32 by 14.32 Å at 120° (1.78 nm²) that is 27.5 Å high.", "dft": "Plane-wave PAW DFT in our DFT code, with a cutoff of 540 eV (around which the plane waves fade out), the Γ point alone, Gaussian smearing of 0.01 eV and a dipole correction. Each gas is one molecule in a box, at the same cutoff. Structures were converged on r²SCAN+rVV10's own forces, to 0.03 eV/Å unless a doubt says otherwise, by our optimiser, in which a learned potential only chooses the next point. Each energy is then a single point with a search for lower electronic states, magnetic ones included. The values in HSE06-D3(BJ), rev-vdW-DF2, RPBE and ωB97M-V are such single points on r²SCAN+rVV10's structures, and not those methods' own minima or saddles. RPBE has no dispersion term, so can put a state that dispersion binds, as it does a large adsorbed molecule, far too high.", "search": "Paths were searched with the potential PET-MAD (PET-MAD-S 1.6, learned from r²SCAN without spin), with D3(BJ) added. From 16 choices of reacting atoms it relaxed 214 poses with the bonds half made, tried to climb from 32 of them to saddles, and drove the bonds from 20 other starts, and found 35 paths, repeats included. The choices were of these sorts: at an OH bonded to two In, with that group's own hydrogen; at an OH bonded to three In, with that group's own hydrogen; at an OH bonded to three In, with the proton of a neighbour, an OH bonded to three In; at an O atom bonded to three In, with the proton of a neighbour, an OH bonded to three In. A second learned potential made 166 further searches for saddles. The path that is given began as the second potential's proposal. 5 of the lowest paths were then tried in DFT. The record gives one that runs downhill from the gas if there is one, and otherwise the lowest, preferring those without side reactions. Each saddle has a negative curvature in DFT, and was followed down on both sides. A lower path, or another reaction altogether, may exist.", "zero_point_terms": "They are harmonic, from the vibrations of 20 atoms at and around the reacting bonds, with all the others held. Each is for r²SCAN+rVV10's own states, and needn't suit a method whose value is between others."}, "known_errors": ["This sort of step missed our check against measurements. Against 4 measured apparent activation energies, of silanes with silica's OH and of water with Al–CH₃, with zero-point terms added, r²SCAN+rVV10 was off by 0.27 eV on average (31% of their mean size), and too low in 2. On the same structures the error was 0.26 eV (30%) in HSE06-D3(BJ), 0.28 eV (33%) in rev-vdW-DF2, 0.48 eV (56%) in RPBE. Of 5 differences over 0.3 eV between those cases, r²SCAN+rVV10 had the right sign in 3, and was off by 0.45 eV (55%) on average. One reference was measured in supercritical CO₂, and one is our slope through two measured rates. No barrier of a metal precursor, or on a nitride, was checked. As a rough test of energies, one molecule's ligand exchanges in r²SCAN+rVV10 released this share of a whole cycle's measured heat, which includes the film's condensation: 72% for Al₂O₃.", "In 97 random steps of this kind, searched with one potential, a second search with twice the tries found a path more than 0.1 eV lower, or one with no barrier, in 16, where barriers averaged 0.9 eV. Three slower ones hadn't ended, and neither search can find a mechanism that wasn't among its routes.", "On our structures, mostly of non-metals, VASP's single points repeated 133 of r²SCAN+rVV10's barriers to 0.008 eV on average (1% of their mean size), and 159 reaction energies to 0.012 eV (1%). A finer k-mesh moved such values by under 0.01 eV on average (under 1%), and by 0.17 eV at most.", "Energies are electronic ones, extrapolated to no smearing, with no zero-point, thermal or entropy terms and no spin–orbit coupling. They hold for this slab and coverage, and the slab's size wasn't varied for this case."], "doubts": ["Some of these results are doubtful; see the notes after them."], "reacting_bonds": {"site_and_mechanism": "at an O atom bonded to three In, with the proton of a neighbour, an OH bonded to three In", "bonds_to_form": ["H133–C139", "In138–O124"], "bonds_to_break": ["O127–H133", "In138–C139"]}, "outcome": "Two saddles were found on the path.", "values": [{"quantity": "barrier", "definition": "The energy of saddle 1 less that of the surface before the step. It's the path's largest rise from a minimum to a later saddle.", "eV": {"r²SCAN+rVV10": 1.42, "HSE06-D3(BJ)": 1.56, "rev-vdW-DF2": 1.32, "RPBE": 1.3, "ωB97M-V": 1.69}, "agreement": "The slab's 4 methods with dispersion span 0.37 eV, or 26% of r²SCAN+rVV10's value.", "zero_point_term_to_add_eV": {"r²SCAN+rVV10": -0.13}}, {"quantity": "reverse barrier", "definition": "The energy of saddle 1 less that of intermediate 2. It's the largest such rise on the way back from the path's end.", "eV": {"r²SCAN+rVV10": 1.0, "HSE06-D3(BJ)": 0.99, "rev-vdW-DF2": 0.94, "RPBE": 0.91, "ωB97M-V": 1.13}, "agreement": "The slab's 4 methods with dispersion span 0.19 eV, or 19% of r²SCAN+rVV10's value.", "zero_point_term_to_add_eV": {"r²SCAN+rVV10": -0.13}}, {"quantity": "reaction energy", "definition": "The energy of the products apart less that of the surface before the step. It's negative where the step releases energy. The surface after was relaxed from this path's end, and may not be in its lowest form.", "eV": {"r²SCAN+rVV10": 0.82, "HSE06-D3(BJ)": 1.03, "rev-vdW-DF2": 0.7, "RPBE": 0.33, "ωB97M-V": 1.0}, "agreement": "The slab's 4 methods with dispersion agree on the sign, and span 0.33 eV, or 40% of r²SCAN+rVV10's value. RPBE, without dispersion, has the same sign as r²SCAN+rVV10.", "zero_point_term_to_add_eV": {"r²SCAN+rVV10": -0.07}}, {"quantity": "reaction energy to the lowest product found", "definition": "The same equation's energy, to the lowest product of a separate search over sites and conformers, which a learned potential proposed and DFT relaxed. No path to that product was calculated. This case's series take this value. Its route or site, before it relaxed: with the In set on three O of the face's, in a search over the places beside its anchor. In it O129 is bonded to In138, In116 and In108; O130 is bonded to H137, In115 and In109; In138 is bonded to O129, C143, O128 and O125.", "eV": {"r²SCAN+rVV10": 0.34, "HSE06-D3(BJ)": 0.54, "rev-vdW-DF2": 0.23, "RPBE": -0.15, "ωB97M-V": 0.47}, "agreement": "The slab's 4 methods with dispersion agree on the sign, and span 0.31 eV, or 91% of r²SCAN+rVV10's value. RPBE, without dispersion, has the opposite sign to r²SCAN+rVV10."}, {"quantity": "reaction energy before anything leaves", "definition": "The energy of the path's end less that of the surface before the step.", "eV": {"r²SCAN+rVV10": 0.63, "HSE06-D3(BJ)": 0.82, "rev-vdW-DF2": 0.54, "RPBE": 0.45, "ωB97M-V": 0.8}, "agreement": "The slab's 4 methods with dispersion agree on the sign, and span 0.28 eV, or 44% of r²SCAN+rVV10's value. RPBE, without dispersion, has the same sign as r²SCAN+rVV10.", "zero_point_term_to_add_eV": {"r²SCAN+rVV10": -0.04}}, {"quantity": "desorption energy of what leaves", "definition": "The energy of the products apart less that of the path's end. It includes the surface's relaxation afterwards, and no barrier to it was searched for.", "eV": {"r²SCAN+rVV10": 0.19, "HSE06-D3(BJ)": 0.22, "rev-vdW-DF2": 0.15, "RPBE": -0.12, "ωB97M-V": 0.2}, "agreement": "The slab's 4 methods with dispersion agree on the sign, and span 0.07 eV, or 37% of r²SCAN+rVV10's value. RPBE, without dispersion, has the opposite sign to r²SCAN+rVV10.", "zero_point_term_to_add_eV": {"r²SCAN+rVV10": -0.03}}], "rate_constants": {"about": "log₁₀ of rates in s⁻¹ over one saddle at one site, by harmonic transition-state theory. Each takes its method's energies, and r²SCAN+rVV10's quantum vibrations of the atoms that the zero-point terms cover, with those under 50 cm⁻¹ raised to that. The spread is that of the methods with dispersion. It isn't the whole error, since tunnelling, other paths, anharmonic motion and the other atoms' entropy are left out. None is given where a barrier is too low for the theory, or from a molecule that the method binds by under 3kT. They haven't been checked against measurements, and aren't rates of growth or etching.", "tables": [{"of": "From the surface before the step over saddle 1.", "rates": [{"celsius": 100, "log10_per_second": {"r²SCAN+rVV10": -4.3, "HSE06-D3(BJ)": -6.3, "rev-vdW-DF2": -3.0, "RPBE": -2.8, "ωB97M-V": -8.0}, "spread_in_decades": 5.0}, {"celsius": 200, "log10_per_second": {"r²SCAN+rVV10": -0.6, "HSE06-D3(BJ)": -2.2, "rev-vdW-DF2": 0.4, "RPBE": 0.6, "ωB97M-V": -3.5}, "spread_in_decades": 3.9}, {"celsius": 300, "log10_per_second": {"r²SCAN+rVV10": 1.8, "HSE06-D3(BJ)": 0.5, "rev-vdW-DF2": 2.6, "RPBE": 2.8, "ωB97M-V": -0.6}, "spread_in_decades": 3.2}, {"celsius": 400, "log10_per_second": {"r²SCAN+rVV10": 3.5, "HSE06-D3(BJ)": 2.4, "rev-vdW-DF2": 4.2, "RPBE": 4.4, "ωB97M-V": 1.5}, "spread_in_decades": 2.7}]}, {"of": "Backwards from intermediate 2 over saddle 1. The molecule can desorb instead, so this doesn't rank gases by how readily they react.", "rates": [{"celsius": 100, "log10_per_second": {"r²SCAN+rVV10": 0.2, "HSE06-D3(BJ)": 0.3, "rev-vdW-DF2": 1.1, "RPBE": null, "ωB97M-V": -1.6}, "spread_in_decades": 2.7}, {"celsius": 200, "log10_per_second": {"r²SCAN+rVV10": 2.6, "HSE06-D3(BJ)": 2.8, "rev-vdW-DF2": 3.3, "RPBE": null, "ωB97M-V": 1.3}, "spread_in_decades": 2.0}, {"celsius": 300, "log10_per_second": {"r²SCAN+rVV10": 4.3, "HSE06-D3(BJ)": 4.3, "rev-vdW-DF2": 4.8, "RPBE": null, "ωB97M-V": 3.1}, "spread_in_decades": 1.7}, {"celsius": 400, "log10_per_second": {"r²SCAN+rVV10": 5.4, "HSE06-D3(BJ)": 5.5, "rev-vdW-DF2": 5.9, "RPBE": null, "ωB97M-V": 4.4}, "spread_in_decades": 1.5}]}]}, "notes": ["Where two minima follow each other on the path, the saddle between them wasn't located. They can differ in conformation or in bonding."], "states": {"about": "All of these are r²SCAN+rVV10's, unless a key names another method. An atom's number is its place in the cell, and a bonded neighbour is any atom within about 1.3 times the sum of the covalent radii, which at a saddle can be a mere contact. Energies count from the surface before the step, with any arriving gas far away. An imaginary wavenumber is from DFT's curvature along a direction that the optimiser's model gave, so its size is a lower limit. Stiff vibrations are the harmonic ones above 1300 cm⁻¹, of the atoms around the reacting bonds alone. A slab's gap and edges are those of the whole thin slab at its k-points, surface states and underside included, so they aren't the material's own. Where a molecule has no bound empty level, its LUMO is a state of its box. The dipole is the whole cell's, and is positive where its positive end is on top.", "in_order": [{"state": "the surface before the step", "is": "a minimum", "energy_eV": 0.0, "lengths_Å": {"H133–C139": 2.55, "In138–O124": 4.26, "O127–H133": 0.96, "In138–C139": 2.17}, "bonded_neighbours_Å": {"O124": "In107 2.11, In114 2.11, In115 2.20", "O127": "H133 0.96, In117 2.29, In108 2.30, In107 2.40", "H133": "O127 0.96", "In138": "C143 2.14, C139 2.17, O128 2.15, O130 2.20", "C139": "H141 1.09, H140 1.09, H142 1.09, In138 2.17"}, "bader_charges_e": {"O124": -1.27, "O127": -1.26, "H133": 0.58, "In138": 1.44, "C139": -0.38}, "gap_eV": {"r²SCAN+rVV10": 1.73, "HSE06-D3(BJ)": 2.67}, "band_edges_from_the_vacuum_eV": {"r²SCAN+rVV10": {"highest_filled": -5.96, "lowest_empty": -4.22}, "HSE06-D3(BJ)": {"highest_filled": -6.6, "lowest_empty": -3.93}}, "dipole_e_Å": -0.22}, {"state": "the path's start", "is": "a minimum", "energy_eV": 0.0, "lengths_Å": {"H133–C139": 2.54, "In138–O124": 4.27, "O127–H133": 0.97, "In138–C139": 2.17}}, {"state": "saddle 1", "is": "a saddle", "energy_eV": 1.42, "lengths_Å": {"H133–C139": 1.32, "In138–O124": 3.92, "O127–H133": 1.35, "In138–C139": 2.45}, "angles_deg": {"O127–H133–C139": 163, "In138–C139–H133": 79, "C139–In138–O124": 68}, "imaginary_wavenumber_per_cm": 1135, "bonded_neighbours_Å": {"O124": "In114 2.11, In107 2.13, In115 2.20", "O127": "In108 2.20, In117 2.26, In107 2.28", "H133": "C139 1.32", "In138": "O128 2.03, O130 2.11, C143 2.13, C139 2.45", "C139": "H142 1.09, H141 1.10, H140 1.10, H133 1.32, In138 2.45"}, "bader_charges_e": {"O124": -1.27, "O127": -1.26, "H133": 0.41, "In138": 1.58, "C139": -0.43}, "gap_eV": {"r²SCAN+rVV10": 1.73, "HSE06-D3(BJ)": 2.69}, "dipole_e_Å": 0.04}, {"state": "intermediate 1", "is": "a minimum", "energy_eV": 0.47, "lengths_Å": {"H133–C139": 1.09, "In138–O124": 4.87, "O127–H133": 2.47, "In138–C139": 3.81}, "other_bonds_since_the_reactants": "O119–In138 formed, and In110–O119 parted"}, {"state": "intermediate 2", "is": "a minimum", "energy_eV": 0.42, "lengths_Å": {"H133–C139": 1.09, "In138–O124": 3.63, "O127–H133": 2.83, "In138–C139": 3.42}, "bonded_neighbours_Å": {"O124": "In114 2.08, In107 2.09, In115 2.25", "O127": "In138 2.18, In108 2.26, In107 2.31, In117 2.43", "H133": "C139 1.09", "In138": "O130 2.11, O128 2.13, O127 2.18, C143 2.14", "C139": "H141 1.09, H140 1.09, H142 1.09, H133 1.09"}, "bader_charges_e": {"O124": -1.28, "O127": -1.3, "H133": -0.01, "In138": 1.62, "C139": -0.02}, "gap_eV": {"r²SCAN+rVV10": 1.71, "HSE06-D3(BJ)": 2.68}, "dipole_e_Å": -0.27, "other_bonds_since_the_reactants": "O127–In138 formed"}, {"state": "saddle 2", "is": "a saddle", "energy_eV": 0.64, "lengths_Å": {"H133–C139": 1.09, "In138–O124": 2.65, "O127–H133": 3.98, "In138–C139": 4.57}, "angles_deg": {"O127–H133–C139": 167, "In138–C139–H133": 29, "C139–In138–O124": 59}, "imaginary_wavenumber_per_cm": 32, "bonded_neighbours_Å": {"O124": "In107 2.13, In114 2.17, In115 2.27", "O127": "In108 2.23, In107 2.23, In138 2.27, In117 2.43", "H133": "C139 1.09", "In138": "C143 2.14, O128 2.14, O130 2.23, O127 2.27", "C139": "H133 1.09, H142 1.09, H141 1.09, H140 1.09"}, "bader_charges_e": {"O124": -1.28, "O127": -1.3, "H133": 0.01, "In138": 1.62, "C139": -0.01}, "gap_eV": {"r²SCAN+rVV10": 1.71, "HSE06-D3(BJ)": 2.67}, "dipole_e_Å": -0.37}, {"state": "the path's end", "is": "a minimum", "energy_eV": 0.63, "lengths_Å": {"H133–C139": 1.09, "In138–O124": 2.37, "O127–H133": 4.16, "In138–C139": 4.55}, "bonded_neighbours_Å": {"O124": "In107 2.15, In114 2.21, In115 2.31, In138 2.37", "O127": "In107 2.21, In108 2.22, In117 2.31, In138 2.40", "H133": "C139 1.09", "In138": "O128 2.13, O130 2.26, O124 2.37, O127 2.40, C143 2.13", "C139": "H133 1.09, H142 1.09, H140 1.09, H141 1.09"}, "bader_charges_e": {"O124": -1.28, "O127": -1.3, "H133": 0.02, "In138": 1.62, "C139": -0.01}, "gap_eV": {"r²SCAN+rVV10": 1.69, "HSE06-D3(BJ)": 2.65}, "dipole_e_Å": -0.42, "other_bonds_since_the_reactants": "O127–In138 formed, and In105–O128 parted"}, {"state": "the surface after the step", "is": "a minimum", "lengths_Å": {"In138–O124": 2.37}, "stiff_vibrations_per_cm": [1452, 1455, 3054, 3148, 3159, 3794], "bonded_neighbours_Å": {"O124": "In107 2.15, In114 2.20, In115 2.31, In138 2.37", "O127": "In107 2.21, In108 2.22, In117 2.31, In138 2.40", "In138": "O128 2.13, O130 2.26, O124 2.37, O127 2.40, C143 2.13"}, "bader_charges_e": {"O124": -1.28, "O127": -1.3, "In138": 1.62}, "gap_eV": {"r²SCAN+rVV10": 1.68, "HSE06-D3(BJ)": 2.65}, "band_edges_from_the_vacuum_eV": {"r²SCAN+rVV10": {"highest_filled": -6.1, "lowest_empty": -4.42}, "HSE06-D3(BJ)": {"highest_filled": -6.79, "lowest_empty": -4.14}}, "dipole_e_Å": -0.4, "other_bonds_since_the_reactants": "O127–In138 formed, and In105–O128 parted"}, {"state": "the leaving gas", "is": "a molecule of CH₄", "lengths_Å": {"H133–C139": 1.09}, "bonded_neighbours_Å": {"H133": "C139 1.09", "C139": "H133 1.09, H142 1.09, H140 1.09, H141 1.09"}, "bader_charges_e": {"H133": -0.01, "C139": 0.02}, "homo_lumo_gap_eV": {"r²SCAN+rVV10": 9.74, "HSE06-D3(BJ)": 10.18}}]}, "structures": {"about": "Positions in Å of the reacting groups and the atoms that hold them, with the vacuum along +z. The slab is periodic in its plane, so two bonded atoms may be printed a cell apart. The minima and saddles are r²SCAN+rVV10's.", "the path's start": "In107 12.65 3.07 14.09; In108 14.30 -0.04 14.23; In114 8.95 2.95 14.48; In115 10.96 0.18 14.42; In117 16.20 2.93 14.47; O124 10.89 2.30 14.97; O127 14.34 1.96 15.38; O128 12.71 -1.02 15.30; O130 10.18 -0.39 16.37; H133 14.17 1.94 16.33; In138 12.04 -1.05 17.34; C139 12.82 0.80 18.16; H140 12.53 0.95 19.20; H141 12.43 1.63 17.56; H142 13.91 0.80 18.13; C143 11.78 -3.11 17.90", "saddle 1": "In107 12.71 3.05 14.13; In108 14.33 0.03 14.19; In114 8.93 2.97 14.47; In115 10.96 0.21 14.37; In117 16.14 2.90 14.52; O124 10.88 2.33 14.95; O127 14.28 1.91 15.33; O128 12.76 -0.98 15.31; O130 10.49 0.03 16.56; H133 13.71 1.66 16.53; In138 12.43 -0.44 17.25; C139 13.29 1.79 17.78; H140 12.28 1.74 18.23; H141 13.39 2.87 17.61; H142 14.02 1.51 18.53; C143 12.85 -1.51 19.04", "saddle 2": "In107 12.71 3.06 14.07; In108 14.30 0.04 14.16; In114 8.98 2.95 14.50; In115 10.94 0.14 14.35; In117 16.13 2.91 14.53; O124 10.97 2.30 15.05; O127 14.09 1.89 15.37; O128 12.76 -0.76 15.38; O130 10.50 0.02 16.50; H133 11.83 4.43 17.45; In138 12.53 0.92 16.69; C139 11.05 5.10 17.81; H140 10.18 5.02 17.16; H141 11.44 6.12 17.78; H142 10.78 4.85 18.83; C143 12.86 1.53 18.72", "the path's end": "In107 12.74 3.07 14.05; In108 14.28 0.07 14.22; In114 9.00 2.93 14.51; In115 10.94 0.11 14.35; In117 16.11 2.91 14.55; O124 11.02 2.30 15.10; O127 14.15 1.97 15.35; O128 12.72 -0.60 15.46; O130 10.37 0.01 16.48; H133 11.50 4.55 17.27; In138 12.34 1.11 16.67; C139 10.90 5.28 17.82; H140 9.94 5.37 17.32; H141 11.43 6.23 17.81; H142 10.75 4.95 18.85; C143 12.69 1.88 18.63"}, "notes_on_the_results": {"doubts": ["Another proposed path, which might be lower, came to nothing in DFT. The path has a hump, at which no saddle was found."]}, "run_times": ["search for the lowest product with the learned potential PET-MAD and D3(BJ), 2 runs (146 to 151 atoms): 292 to 734 s each on 16 vCPUs (AMD EPYC, Intel Xeon).", "first guesses at the step's saddles with the learned potential PET-MAD and D3(BJ), 2 runs (146 to 151 atoms): 500 to 782 s each on 16 vCPUs (AMD EPYC).", "relaxations with a learned potential, and not DFT, 2 runs (141 to 146 atoms): 16 to 37 s each on one shared H100.", "checks of the proposed structures with the learned potential PET-MAD and D3(BJ), 3 runs (146 to 151 atoms): 56 to 323 s each on 8 vCPUs (AMD EPYC).", "r²SCAN+rVV10 relaxation in our DFT code, with the learned potential PET-MAD choosing the steps, 13 runs (138 to 146 atoms): 46 to 1,368 s each on 16 vCPUs (AMD EPYC, Intel Xeon).", "r²SCAN+rVV10 single point in our DFT code, with a search for lower electronic states, 20 runs (138 to 146 atoms): 71 to 332 s each on 16 vCPUs (AMD EPYC, Intel Xeon).", "r²SCAN+rVV10 relaxation of a molecule in our DFT code, with the learned potential PET-MAD choosing the steps, 3 runs (5 to 13 atoms): 21 to 27 s each on 8 vCPUs (AMD EPYC).", "r²SCAN+rVV10 single point of a molecule in our DFT code, with a search for lower electronic states, 3 runs (5 to 13 atoms): 16 to 23 s each on 8 vCPUs (AMD EPYC).", "relaxations with the learned potential PET-MAD and D3(BJ), 2 runs (141 to 146 atoms): 124 to 266 s each on 16 vCPUs (AMD EPYC).", "search for the step's paths with the learned potential PET-MAD and D3(BJ) (146 atoms): 6,022 s on 16 vCPUs (AMD EPYC).", "searches for saddles and their ends with a learned potential, and not DFT, 3 runs (146 atoms): 28 to 213 s each on one shared H100.", "turning groups about their bonds, with no energies: 3 s on 4 vCPUs (AMD EPYC).", "r²SCAN+rVV10 search for saddles and their ends in our DFT code, with the learned potential PET-MAD choosing the steps (146 atoms): 16,581 s on 16 vCPUs (AMD EPYC).", "rev-vdW-DF2 single point in our DFT code, with a search for lower electronic states, 3 runs (141 to 146 atoms): 97 to 228 s each on 16 vCPUs (AMD EPYC, Intel Xeon).", "RPBE single point in our DFT code, with a search for lower electronic states, 3 runs (141 to 146 atoms): 64 to 125 s each on 16 vCPUs (AMD EPYC, Intel Xeon).", "HSE06-D3(BJ) single point in our DFT code, with a search for lower electronic states (141 atoms): 22 s on one H100.", "ωB97M-V single point in our DFT code, with a search for lower electronic states (141 atoms): 41 s on one H100.", "rev-vdW-DF2 single point of a molecule in our DFT code, with a search for lower electronic states (5 atoms): 18 s on 8 vCPUs (AMD EPYC).", "RPBE single point of a molecule in our DFT code, with a search for lower electronic states (5 atoms): 10 s on 8 vCPUs (AMD EPYC).", "HSE06-D3(BJ) single point of a molecule in our DFT code, with a search for lower electronic states (5 atoms): 17 s on 8 vCPUs (AMD EPYC).", "ωB97M-V single point of a molecule in our DFT code, with a search for lower electronic states (5 atoms): 52 s on 8 vCPUs (AMD EPYC).", "HSE06-D3(BJ) single point in our DFT code, with a search for lower electronic states, 2 runs (146 atoms): 19 to 22 s each on one H200.", "ωB97M-V single point in our DFT code, with a search for lower electronic states, 2 runs (146 atoms): 35 to 37 s each on one H200.", "rev-vdW-DF2 single points on 4 structures in our DFT code, with a search for lower electronic states (146 atoms): 356 s on 16 vCPUs (AMD EPYC).", "RPBE single points on 4 structures in our DFT code, with a search for lower electronic states (146 atoms): 305 s on 16 vCPUs (AMD EPYC).", "HSE06-D3(BJ) single points on 4 structures in our DFT code, with a search for lower electronic states (146 atoms): 78 s on one H200.", "ωB97M-V single points on 4 structures in our DFT code, with a search for lower electronic states (146 atoms): 157 s on one H200.", "r²SCAN+rVV10 force constants by finite differences in our DFT code, 6 runs (141 to 146 atoms): 1,539 to 2,585 s each on 16 vCPUs (AMD EPYC).", "r²SCAN+rVV10 force constants by finite differences in our DFT code (5 atoms): 98 s on 8 vCPUs (AMD EPYC)."]}